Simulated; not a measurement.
{"formula": "Th2S5", "space_group": "Pbcn", "property": "point defect", "of": {"defect": "N on S's site", "site": ["S", "8d", 0.0978, 0.3986, 0.1506]}, "method": {"name": "HSE06 supercell at one k-point, with the atoms held where r²SCAN left them after a search in PBEsol, and corrected for its size", "program": "VASP 6.6.1, with our DFT code for the band gap and the permittivities, and pydefect 0.10.1 for the correction"}, "notes": ["Only the nearest neighbours are listed, so longer bonds may be left out.", "The remaining notes are on the crystal's structure and ground state.", "The gap in r²SCAN is typically 20 to 30% too narrow, by our tests."], "caution": "Some of these results are doubtful; see the notes after them.", "structure": {"cell": {"a": 7.646, "b": 10.226, "c": 7.686}, "sites": [["Th", "8d", 0.2325, 0.1461, 0.0203], ["S", "4c", 0, 0.7517, 0.25], ["S", "8d", 0.0978, 0.3986, 0.1506], ["S", "8d", 0.1381, 0.1082, 0.389]], "relaxed_in": "r²SCAN", "starting_structure": "a calculated one from the Materials Project"}, "values": {"host_band_gap_eV": 2.74, "stable_charges": [3, 1, 0, -1], "transition_levels": [{"charges": "+3/+1", "above_valence_band_eV": 0.25, "below_conduction_band_eV": 2.49}, {"charges": "+1/0", "above_valence_band_eV": 0.26, "below_conduction_band_eV": 2.47}, {"charges": "0/-1", "above_valence_band_eV": 0.74, "below_conduction_band_eV": 2.0}]}, "ground_state": {"method": "r²SCAN", "program": "our DFT code", "energy_above_hull_meV_per_atom": 0, "magnetic_order": "none"}, "notes_on_the_results": {"notes": ["Charges from +3 to −1 were calculated, in a supercell of 56 atoms whose images lie 10.8 Å apart. There, at one mean-value k-point, away from Γ, VASP relaxed 20 defect structures with PBEsol, and then, with r²SCAN, the best at each charge that the defect held. A relaxation stops, often at its first step in the second functional, once it is predicted to gain under 4 meV more in the first or 8 meV in the second, and that gain is counted. One that runs out of steps may have up to 50 meV left. The size correction (after Kumagai and Oba) uses a static permittivity of 18 to 33 by axis. Of three sites it is on the one that is lowest at a charge of −1, by 0.29 and 0.63 eV in PBEsol. Its other charges were started only there, and on another site its levels may differ.", "VASP then ran HSE06 on six of the defect's structures and on the perfect cell, with the atoms held. Those are the states that were stable in r²SCAN or might become so, and the hybrid hasn't tested any other charge. The valence-band top is the perfect cell's highest level, moved by r²SCAN's step from its k-point to the true top, and the gap of 2.7 eV is HSE06's by our DFT code. These values leave out spin–orbit coupling, which widens the ground state's gap by 0.02 eV.", "As the Fermi level rises through the gap, the defect's charge goes from +3 to +1, then 0, then −1. (+3/+1) lies 0.25 eV above the valence-band top and 2.49 eV below the conduction-band bottom. It takes more than one electron at once (negative U), and there the charge +2 lies 0.35 eV higher. (+1/0) lies 0.26 eV above the valence-band top and 2.47 eV below the conduction-band bottom. (0/−1) lies 0.74 eV above the valence-band top and 2.00 eV below the conduction-band bottom.", "Counting from the valence-band top, the study from r²SCAN's energies, in the same gap, has (+3/+1) at 0.10 eV; (+1/0) at 0.28 eV; (0/−1) at 0.67 eV.", "At a charge of −1, it has 1 S at 1.71 Å, where S had 1 S at 2.14 Å, and lies 0.5 Å off the site. At a charge of 0, with one unpaired electron and 60% of the atoms' spin on one N, it has 1 S at 1.63 Å, where S had 1 S at 2.14 Å, and lies 0.7 Å off the site. At a charge of +1, it has 1 S at 1.59 Å, where S had 1 S at 2.14 Å, and lies 0.9 Å off the site, and one S atom has moved 0.7 Å towards the defect's site. At a charge of +3, it has 1 S at 1.59 Å, where S had 1 S at 2.14 Å, and lies 0.6 Å off the site, and one S atom has moved 1.2 Å towards the defect's site.", "At a charge of +2, HSE06 leaves a force of 1.1 eV/Å, net of any in the perfect cell, on an atom of a localised state that misses being stable by 0.35 eV, so that state might gain up to some tenths of an eV by relaxing.", "Much of the conduction-band bottom lies on Th, whose 5f levels r²SCAN misplaces, so the defect's levels are less sure than usual. That near the valence-band top, and at so high a charge, (+3/+1) may not lie in the gap at all, given the error of the correction for the cell's size.", "In r²SCAN another spin lay about as low at a charge of +3 and +1. The hybrid wasn't run with that spin, so such a charge may be more stable than it seems here.", "HSE06 often makes so wide a gap too narrow, by a few tenths of an eV or, in the widest, by over 2 eV, so levels may lie further from one edge or both than is given, and one just inside the true gap may be missed."], "on_the_method": {"known_error": "Only two deep acceptors' levels were checked, which were 0.06 and 0.13 eV deeper than measured."}}, "run_times": {"this_property": ["Our DFT code, r²SCAN single point (28 atoms, 3×3×3 k-mesh): 25 s on 4 vCPUs (Intel Xeon).", "Our DFT code, HSE06 single point with band energies (28 atoms, 3×3×3 k-mesh, bands at 5 k-points): 3.5 min on 32 vCPUs (AMD EPYC).", "Our DFT code, r²SCAN single point with band energies (28 atoms, 32 k-points, bands at 4 k-points): 40 s on 4 vCPUs (Intel Xeon).", "Our DFT code, r²SCAN DFPT Γ-point phonons, permittivity and Born charges with their ground state (28 atoms, 36 k-points, 100-point k-mesh for the density and further k-points of its own for the field's response): 7.6 min on 16 vCPUs (Intel Xeon).", "pydefect, finite-size charge corrections, 49 runs: 1 to 4 s each on 4 vCPUs, summing to 1.8 min.", "Its runs, timed or not, include those on the perfect crystal, and the semilocal search for the defect's structures."]}}